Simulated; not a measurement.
{"formula": "ScAl", "space_group": "Pm-3m", "property": "dilute substitutional solute", "of": {"solute": "Au"}, "method": {"name": "r²SCAN supercell, relaxed in a fixed cell and corrected for its strain", "program": "dft", "known_error": "In pure non-magnetic metals, plain r²SCAN missed 22 measured heats of solution by 0.13 eV on average and up to 0.5, 32 changes of volume by 0.6 Å³ and up to 3.8, with transition metals' the worst, and 18 bindings with a vacancy by 0.07 eV and up to 0.2, and all three heats at saturation were 0.3 to 0.7 eV too high; no compound was checked."}, "notes": ["One atom of Au took the place of one of Al or Sc in a supercell of 54 atoms that repeats every 10.1 Å, and the atoms were relaxed in the fixed cell. Each of two unlike sites was calculated.", "The remaining notes are on the crystal's structure and ground state.", "A real form can lie above another if it is made at high pressure or temperature. DFT can also misrank two forms, as r²SCAN puts rutile above anatase, and hcp Co above bcc."], "caution": "The crystal's structure or ground state is in some doubt; see the notes after the results.", "structure": {"cell": {"a": 3.37}, "sites": [["Sc", "1a", 0, 0, 0], ["Al", "1b", 0.5, 0.5, 0.5]], "relaxed_in": "r²SCAN", "starting_structure": "a calculated one from the Materials Project"}, "values": {"replaces": "Al", "heat_of_solution_from_its_element_eV": -1.23, "chemical_potential_of_the_replaced_atom_for_that_heat_from_its_element_eV": -0.76, "heat_of_solution_at_saturation_eV": 0.43, "change_of_volume_Å3_per_solute_atom": 4.1, "strongest_binding_with_a_neighbouring_vacancy_that_is_not_rare_at_that_chemical_potential_eV": 0.16, "that_vacancy_is_of": "Al"}, "ground_state": {"method": "r²SCAN", "program": "dft", "energy_above_hull_meV_per_atom": 6, "magnetic_order": "none"}, "notes_on_the_results": {"notes": ["Its heat of solution on Al is −1.23 eV, counted from fcc Au (space group Fm-3m), so dissolving it gives off heat. That is for the growth of the host that favours the solute most, with a chemical potential, counted from the element at 0 K, of −0.76 eV for Al, in equilibrium with solid Sc₂Al from the Materials Project. The heat would be 0.04 eV on Sc, in the growth that favours each. So those differences needn't be site preferences. The Au prefers the site of Al to that of Sc by 1.39 eV where the host is grown poorest in Al, and the site of Al to that of Sc by 1.16 eV where it is poorest in Sc. At saturation the heat on Al is 0.43 eV, with chemical potentials, counted from the elements at 0 K, of −1.55 eV for Au and −0.65 eV for Al, in equilibrium with solid ScAl₂ from the Materials Project and solid Sc₂Au from the Materials Project. The higher the heat at saturation, the less dissolves.", "With the Au on Al, relaxing moves the nearest atoms: 8 Sc by between 0.13 Å inwards and 0.21 Å outwards; 6 Al by between 0.05 Å inwards and 0.06 Å outwards. The Au ends 0.46 Å off the site, and as nearest neighbours has 8 Sc at 2.66 to 3.25 Å and 6 Al at 3.06 to 3.72 Å. By the cell's stress and the host's bulk modulus, each atom of Au would swell the crystal by 4.1 Å³, or 22% of a mean atom's volume. One Sc lies 8.8 Å away, about as far as the supercell reaches, yet its bond to one Sc, which is 7.3 Å from the defect, goes from 3.37 to 3.26 Å. So the distortion may be that of the defect and its copies together, and a lone one's may differ. This state has no moments, and no run started with one on the solute.", "On Sc the Au would change the volume by −4.7 Å³, and has 8 Al at 2.78 Å and 6 Sc at 3.35 Å.", "Its binding energy with a vacancy of Al at 3.37 Å is 0.16 eV, so they attract. There the Au, which is on Al, moves 0.12 Å away from the empty site. With other neighbours it is 0.07 eV for Sc at 2.92 Å. Each is counted from the solute and the vacancy in cells of their own, with every cell corrected for its strain. A lone vacancy takes 0.65 eV on Al and 1.17 eV on Sc, in the growth for which the heat of solution is given. A kind that takes over 0.3 eV more than the cheapest is rare, and its binding doesn't count.", "No site between the atoms was calculated. Each cell was relaxed again after the Au, or a lone vacancy's neighbour, had been pushed 0.3 Å off its place, so that no symmetry could hold it. That lowered the cell's energy by 0.05 eV for the lone Au on Al and 0.26 eV for the pair with a vacancy of Sc at 2.92 Å, and the results above are for those forms. A lower form may still have been missed. Zero-point motion and the entropy of vibrations are left out.", "The remaining notes are on the crystal's structure and ground state.", "The crystal lies 6 meV per atom above another structure of this formula, one from OQMD in space group Pbam."]}, "run_times": {"this_property": ["Choice of a supercell: 4 s on 16 vCPUs (AMD EPYC).", "r²SCAN single point (2 atoms, 3,456 k-points): 5 s on 4 vCPUs (AMD EPYC).", "r²SCAN single point (53 atoms, 3×3×3 k-mesh, spin-polarised): 22 s on 16 vCPUs (AMD EPYC).", "r²SCAN single point, 2 runs (2 atoms, 3,456 k-points): 5 to 6 s each on 4 vCPUs (AMD EPYC).", "r²SCAN single point, 15 runs: from 22 s (53 atoms, 3×3×3 k-mesh, spin-polarised) to 2.7 min (53 atoms, 128 k-points) on 16 vCPUs, summing to 15 min.", "r²SCAN relaxation in a fixed cell, 19 runs (3×3×3 k-mesh): from 11 s (54 atoms, 3 steps) to 87 s (53 atoms, 8 steps) on 16 vCPUs, summing to 12 min.", "r²SCAN relaxation in a fixed cell (53 atoms, 3×3×3 k-mesh, 6 steps): 18 s on 16 vCPUs (AMD EPYC).", "Together these used 7.5 vCPU-hours.", "Its runs, timed or not, include those on the perfect crystal, but not any shared ones behind its elements' energies and its competing phases."]}}